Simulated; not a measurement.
{"formula": "K3NiO2", "space_group": "P4_12_12", "property": "electric field gradients and quadrupole couplings", "method": {"name": "r²SCAN", "program": "our DFT code", "known_error": "In our tests on 74 crystals, none a known magnet or with a U, 83 quadrupole couplings lay typically 10% from the measured ones, but small ones can be far off, and in four salts with nearly degenerate d orbitals Fe's Mössbauer splittings were mostly 1.6 to 3 times too large."}, "notes": ["The gradients are for atoms at rest. Vzz is the tensor's principal value of largest size. A coupling is the size of eQVzz/h, for the isotope's tabulated quadrupole moment Q (Stone, IAEA, INDC(NDS)-0833, 2021). A site's number counts its element's sites in the structure's order.", "The gradient at Ni is less sure than the known error says. In our repeats of gradients over 0.3 × 10²¹ V/m² that passed our other checks, our DFT code's and VASP's sizes differed by over a quarter at 17 of 48 sites of Ni and 12 of 44 of Ir, against 4% of all others.", "The gradients are those of the magnetic state, whose order, uneven filling of the orbitals or slight distortion can give a site a gradient or an asymmetry that the structure's symmetry forbids. Where it makes a site's atoms differ, the largest is given. An NQR line leaves out the hyperfine field of that order, which would split it.", "The remaining notes are on the crystal's structure and ground state.", "r²SCAN can choose the wrong magnetic order, or give one to a crystal that really has none."], "caution": "Some of these results are doubtful; see the notes after them.", "values": {"sites": {"K1": {"Vzz_1e21_V_per_m2": -6.55, "asymmetry": 0.39, "Vzz_axis": "towards a neighbouring O", "isotope": "39K", "quadrupole_coupling_size_MHz": 9.55, "highest_NQR_line_MHz": 4.9}, "K2": {"Vzz_1e21_V_per_m2": -0.36, "asymmetry": 0.85, "Vzz_axis": "at 59° to its shortest bond (to O)", "isotope": "39K", "quadrupole_coupling_size_MHz": 0.524, "highest_NQR_line_MHz": 0.292}, "Ni": {"Vzz_1e21_V_per_m2": -16.5, "asymmetry": 0.99, "isotope": "61Ni", "quadrupole_coupling_size_MHz": 64.6, "highest_NQR_line_MHz": 37.2}, "O": {"Vzz_1e21_V_per_m2": -4.13, "asymmetry": 0.22, "isotope": "17O", "quadrupole_coupling_size_MHz": 2.56, "highest_NQR_line_MHz": 0.759}}}, "structure": {"cell": {"a": 6.022, "c": 13.744}, "sites": [["K", "4a", 0.0568, 0.0568, 0], ["K", "8b", 0.0232, 0.4771, 0.6247], ["Ni", "4a", 0.5041, 0.5041, 0], ["O", "8b", 0.1987, 0.2116, 0.2382]], "relaxed_in": "r²SCAN", "starting_structure": "a measured one from the Crystallography Open Database"}, "ground_state": {"method": "r²SCAN", "program": "our DFT code", "energy_above_hull_meV_per_atom": 0, "magnetic_order": "ferromagnetic", "kind_of_order_is_decided_in_this_method": false}, "notes_on_the_results": {"notes": ["Where the asymmetry is near 1, Vzz's sign and axis say little.", "The remaining notes are on the crystal's structure and ground state.", "The magnetic order is undecided, since the lowest states are too close to rank with confidence.", "The gap depends on the order: in r²SCAN and on the same k-points, another state, with opposed spins and no net moment, has a gap that is 0.08 eV wider.", "Without a U, the gap in r²SCAN of a compound with moments on an open d shell can be several times too narrow."]}, "run_times": {"this_property": ["Our DFT code, r²SCAN single point with electric field gradients (24 atoms, 108 k-points, spin-polarised): 51 s on 16 vCPUs (AMD EPYC)."]}}